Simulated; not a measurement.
{"formula": "Ba2Sr3CaMg2Si4O16", "space_group": "Pm", "property": "electronic permittivity and Born charges", "method": {"name": "HSE06 perturbation theory, with the ions held, on the structure from r²SCAN", "program": "dft", "known_error": "In our tests of HSE06 on 19 crystals without moments, the electronic permittivity was typically 2% from the measured one, and at worst 35% too low."}, "notes": ["The indices and the reflectance, at normal incidence, hold well below the gap and above the vibrations, and the polarisability is by Clausius and Mossotti's relation. A single permittivity is a mean over directions, and the single index and the reflectance follow from the mean electronic permittivity. The principal indices are listed lowest first, and the birefringence is their spread.", "Tensors have x along a and y in the plane of a and b, and a Born tensor is that of the atom at its site's listed position, with a row for each direction of the field. An element's sites are numbered in the structure's order.", "The remaining notes are on the crystal's structure and ground state.", "The gap in r²SCAN is typically 20 to 30% too narrow, by our tests."], "caution": "Some of these results are doubtful; see the notes after them.", "structure": {"cell": {"a": 6.969, "b": 5.479, "c": 9.485, "beta": 90}, "sites": [["Ba", "1a", 0, 0, 0], ["Ba", "1b", 0.0003, 0.5, 0.5001], ["Sr", "1a", 0.3411, 0, 0.668], ["Sr", "1a", 0.6612, 0, 0.3333], ["Sr", "1b", 0.341, 0.5, 0.1655], ["Ca", "1b", 0.6681, 0.5, 0.8341], ["Mg", "1a", 0.5004, 0, 0.9987], ["Mg", "1b", 0.5005, 0.5, 0.5017], ["Si", "1a", 0.23, 0, 0.3336], ["Si", "1a", 0.7723, 0, 0.669], ["Si", "1b", 0.2262, 0.5, 0.8332], ["Si", "1b", 0.7723, 0.5, 0.1644], ["O", "1a", 0.0004, 0, 0.3333], ["O", "1a", 0.0016, 0, 0.6675], ["O", "1a", 0.3249, 0, 0.1752], ["O", "1a", 0.6782, 0, 0.8271], ["O", "1b", 0.0016, 0.5, 0.1659], ["O", "1b", 0.3205, 0.5, 0.6749], ["O", "1b", 0.6776, 0.5, 0.3234], ["O", "1b", 0.9941, 0.5, 0.8336], ["O", "2c", 0.3216, 0.2628, 0.9121], ["O", "2c", 0.3242, 0.2375, 0.413], ["O", "2c", 0.6777, 0.2395, 0.5912], ["O", "2c", 0.6781, 0.2641, 0.0836]], "relaxed_in": "r²SCAN", "starting_structure": "a calculated one from the Alexandria database"}, "values": {"electronic_permittivity": 3.06, "refractive_index": 1.75, "principal_refractive_indices": [1.738, 1.738, 1.776], "birefringence": 0.039, "reflectance_below_the_gap": 0.074, "electronic_polarisability_Å3_per_formula_unit": 35.2, "electronic_permittivity_tensor": [[3.15, 0, 0], [0, 3.02, 0], [0, 0, 3.02]], "born_charges_e": [{"site": "Ba1", "mean": 2.7, "tensor": [[2.82, 0, 0], [0, 2.65, 0], [0, 0, 2.64]]}, {"site": "Ba2", "mean": 2.71, "tensor": [[2.82, 0, 0], [0, 2.65, 0], [0, 0, 2.66]]}, {"site": "Sr1", "mean": 2.55, "tensor": [[2.76, 0, -0.01], [0, 2.44, 0], [-0.01, 0, 2.44]]}, {"site": "Sr2", "mean": 2.55, "tensor": [[2.8, 0, 0], [0, 2.44, 0], [0, 0, 2.42]]}, {"site": "Sr3", "mean": 2.55, "tensor": [[2.77, 0, 0.01], [0, 2.44, 0], [0.01, 0, 2.44]]}, {"site": "Ca", "mean": 2.55, "tensor": [[2.74, 0, 0], [0, 2.44, 0], [0, 0, 2.46]]}, {"site": "Mg1", "mean": 2.24, "tensor": [[2.32, 0, 0.01], [0, 2.2, 0], [0.01, 0, 2.22]]}, {"site": "Mg2", "mean": 2.25, "tensor": [[2.3, 0, -0.01], [0, 2.24, 0], [-0.01, 0, 2.22]]}, {"site": "Si1", "mean": 2.9, "tensor": [[3.08, 0, 0], [0, 2.81, 0], [0, 0, 2.81]]}, {"site": "Si2", "mean": 2.9, "tensor": [[3.08, 0, 0.01], [0, 2.8, 0], [0.01, 0, 2.8]]}, {"site": "Si3", "mean": 2.91, "tensor": [[3.03, 0, 0], [0, 2.84, 0], [0, 0, 2.84]]}, {"site": "Si4", "mean": 2.89, "tensor": [[3.07, 0, -0.01], [0, 2.8, 0], [-0.01, 0, 2.81]]}, {"site": "O1", "mean": -1.94, "tensor": [[-2.7, 0, 0], [0, -1.56, 0], [0, 0, -1.57]]}, {"site": "O2", "mean": -1.94, "tensor": [[-2.67, 0, 0], [0, -1.57, 0], [0, 0, -1.57]]}, {"site": "O3", "mean": -2.0, "tensor": [[-1.91, 0, 0.19], [0, -1.73, 0], [0.2, 0, -2.36]]}, {"site": "O4", "mean": -1.99, "tensor": [[-1.93, 0, 0.18], [0, -1.65, 0], [0.19, 0, -2.38]]}, {"site": "O5", "mean": -1.94, "tensor": [[-2.68, 0, 0], [0, -1.57, 0], [0, 0, -1.56]]}, {"site": "O6", "mean": -1.99, "tensor": [[-1.87, 0, 0.22], [0, -1.74, 0], [0.22, 0, -2.36]]}, {"site": "O7", "mean": -2.0, "tensor": [[-1.9, 0, 0.2], [0, -1.74, 0], [0.19, 0, -2.37]]}, {"site": "O8", "mean": -1.95, "tensor": [[-2.68, 0, 0], [0, -1.58, 0], [0.01, 0, -1.58]]}, {"site": "O9", "mean": -1.99, "tensor": [[-1.87, 0.19, -0.11], [0.19, -2.21, 0.26], [-0.11, 0.26, -1.9]]}, {"site": "O10", "mean": -2.0, "tensor": [[-1.91, -0.16, -0.09], [-0.17, -2.2, -0.28], [-0.1, -0.28, -1.88]]}, {"site": "O11", "mean": -2.0, "tensor": [[-1.92, 0.17, -0.1], [0.17, -2.21, 0.29], [-0.11, 0.3, -1.86]]}, {"site": "O12", "mean": -1.99, "tensor": [[-1.92, -0.16, -0.09], [-0.17, -2.2, -0.3], [-0.09, -0.29, -1.86]]}]}, "ground_state": {"method": "r²SCAN", "program": "dft", "energy_above_hull_meV_per_atom": 7, "magnetic_order": "none"}, "notes_on_the_results": {"notes": ["The structure's stability wasn't tested in HSE06. In r²SCAN a vibration at Γ is imaginary, at 80i cm⁻¹."]}, "run_times": {"this_property": ["HSE06 single point (28 atoms, 8 k-points): 34 s on 16 vCPUs (Intel Xeon).", "HSE06 DFPT permittivity and Born charges with their ground state (28 atoms, 8 k-points, further k-points of its own for the field's response): 66 s on 16 vCPUs (AMD EPYC).", "Together these used 27 vCPU-minutes."]}}